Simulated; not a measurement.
{"formula": "Pd2ZrSn", "space_group": "Fm-3m", "property": "Raman spectrum", "method": {"name": "harmonic modes at Γ, from force constants by perturbation theory in r²SCAN", "program": "The DFT code, with our own scripts for the modes and their symmetries", "known_error": "In our tests on 8 metals, half of 23 measured Raman lines were met within 2.1%, but three were 13 to 15% off."}, "notes": ["The lines' areas aren't calculated.", "The k-points can move a metal's low modes far: in our tests a denser mesh raised one by half in one metal, and made a large imaginary one real in another.", "The values leave out spin–orbit coupling."], "caution": "Some of these results are doubtful; see the notes after them.", "structure": {"cell": {"a": 6.593}, "sites": [["Pd", "8c", 0.25, 0.25, 0.25], ["Zr", "4a", 0, 0, 0], ["Sn", "4b", 0.5, 0.5, 0.5]], "relaxed_in": "r²SCAN", "starting_structure": "a calculated one from the Materials Cloud three-dimensional crystals database, as copied in the data set Massive Atomic Diversity"}, "values": {"lines_allowed_by_symmetry": 1, "strongest_line_cm-1": 84, "strongest_line_percent_of_area": null, "strongest_line_efficiency_1e-9_per_cm_per_sr": null, "total_efficiency_1e-9_per_cm_per_sr": null, "lines": [{"frequency_cm-1": 84, "symmetry": "T2g", "kinetic_energy_and_motion": "Pd 100%"}], "optical_modes_by_where_symmetry_allows_them": {"Raman": "T2g", "infrared": "2T1u"}}, "ground_state": {"method": "r²SCAN", "program": "dft", "energy_above_hull_meV_per_atom": 47, "magnetic_order": "none"}, "notes_on_the_results": {"notes": ["In r²SCAN the crystal has no gap, so any laser would be in resonance.", "Its harmonic spectrum, by frozen waves, has a mode of 32i cm⁻¹ at X, so the crystal may distort at 0 K, and all of this is for the undistorted structure."]}, "run_times": {"this_property": ["r²SCAN DFPT Γ-point phonons with their ground state (4 atoms, 14×14×14 k-mesh): 2.1 min on 16 vCPUs (AMD EPYC)."]}}